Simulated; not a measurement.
{"formula": "Co2NbSn", "space_group": "Fm-3m", "property": "surface energy and work function", "of": {"face": "(1 1 1)", "termination": "half a plane of Sn, with Co at 0.89 Å beneath it as cut"}, "method": {"name": "r²SCAN on a slab", "program": "dft", "known_error": "In our r²SCAN tests on four faces of Fe and Ni, work functions were 0.25 to 1.0 eV too low, and Fe's mean surface energy matched measurement; other magnets' are untested."}, "notes": ["The slab was started in the crystal's magnetic order, and no other was tried at the face.", "The surface stress is rough: in our test on one face of a metal, it went from 0.8 to 1.9 N/m with the mesh and the thickness.", "The moments are sizes, for each element's outermost atoms, however deep those lie. Each is within a sphere whose radius is about 0.4 of its atom's shortest bond, so a change in that bond at the face changes the value by that alone.", "The cut leaves half of one plane on each side, and a face that ends in a whole plane can have very different values.", "The cut breaks 24.3 Co–Sn (2.67 Å), 18.3 Co–Co (3.08 Å), 18.3 Nb–Sn (3.08 Å) and 12.2 Co–Nb (2.67 Å) bonds per nm², for the two new faces together.", "The slab is bare and stoichiometric. A learned potential (PET-OMat) chose its cut and starting positions, from which r²SCAN relaxed it. A reconstruction may have been missed, and no other thickness was tried.", "The values leave out spin–orbit coupling.", "The remaining notes are on the crystal's structure and ground state.", "r²SCAN puts the magnetic metals Cr, Fe and Co too low in energy beside many of their compounds, so one that has been made can seem unstable, most of all where that element is among its competing phases.", "r²SCAN can give a metal moments that are too large, or that the real one lacks, and can choose the wrong order."], "caution": "Some of these results are doubtful; see the notes after them.", "structure": {"cell": {"a": 6.161}, "sites": [["Co", "8c", 0.25, 0.25, 0.25], ["Nb", "4a", 0, 0, 0], ["Sn", "4b", 0.5, 0.5, 0.5]], "relaxed_in": "r²SCAN", "starting_structure": "a measured one from the Crystallography Open Database", "slab": {"atoms": 24, "thickness_A": 10.7, "surface_cell": {"a": 4.36, "b": 7.55, "gamma": 90.0}}}, "values": {"surface_energy_J_per_m2": 2.02, "work_function_eV": 4.55, "tensile_surface_stress_averaged_over_directions_N_per_m": 3.1, "outer_atoms_move_out_from_slab_middle_A": {"Sn": -0.1}, "moment_within_spheres_of_topmost_atoms_μB": {"Co": 1.3}, "their_moment_within_spheres_in_the_crystal_μB": {"Co": 1.45}}, "ground_state": {"method": "r²SCAN", "program": "dft", "energy_above_hull_meV_per_atom": 95, "magnetic_order": "ferromagnetic"}, "notes_on_the_results": {"notes": ["Those differ slightly, which adds to the error of any difference between the runs, and can by itself fail a check.", "Another cut of this face gives 2.15 J/m², as the mean of its two sides.", "Another cut of this face gives 2.23 J/m²."]}, "run_times": {"this_property": ["The learned potential PET-OMat, first guess at the structure, which DFT may not use (4 atoms): 10 s on 4 vCPUs (Intel Xeon).", "The learned potential PET-OMat, screening and relaxations of candidate slabs, 3 runs (at most 96 atoms): from 24 s (1 face) to 1.9 min (8 faces) on 16 vCPUs (AMD EPYC), summing to 2.8 min.", "r²SCAN relaxation in a fixed cell, 4 runs (spin-polarised, cell with vacuum): from 31 s (16 atoms, 81 k-points, 5 steps) to 2.1 min (32 atoms, 36 k-points, 6 steps) on 16 vCPUs (AMD EPYC), summing to 5.0 min.", "r²SCAN single point, 8 runs (spin-polarised): from 19 s (12 atoms, 169 k-points, cell with vacuum) to 1.8 min (32 atoms, 81 k-points, cell with vacuum) on 16 vCPUs (AMD EPYC), summing to 8.6 min.", "r²SCAN single point, 2 runs (4 atoms, spin-polarised): 54 s (3,211 k-points) and 60 s (3,718 k-points) on 4 vCPUs (AMD EPYC).", "r²SCAN single point (4 atoms, 3,510 k-points, spin-polarised): 67 s on 4 vCPUs (AMD EPYC 9R45).", "r²SCAN relaxation in a fixed cell, 2 runs (spin-polarised, cell with vacuum): 3.9 min (12 atoms, 81 k-points, 4 steps) and 17 min (24 atoms, 45 k-points, 6 steps) on 16 vCPUs (AMD EPYC).", "Together these used 10 vCPU-hours.", "These runs were for 6 cuts of its faces together."]}}